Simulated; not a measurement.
{"formula": "La3Co2ScO9", "space_group": "P-3m1", "property": "orbital make-up of the electronic states", "method": {"name": "r²SCAN+U (U = 2.3 eV on Co), with Löwdin's projections of the states", "program": "our DFT code", "known_error": "In our tests on eleven compounds of Cr to Ni, VASP's U, which acts on other orbitals than our DFT code's, gave the d states 1 to 9 points more of the valence edge, in one made the lowest empty state another band's, and moved the d states' centre up by up to 0.4 eV and the anion's p down by up to 0.6 in the five where those were compared, while another choice of orbitals often changes a share by 10 to 60% of itself."}, "notes": ["Our DFT code projects the states on free atoms' orbitals, made orthogonal by Löwdin's method, and our own script averages over energy, so counts and shares are approximate.", "A shell's centre is the mean energy of the middle 80% of its filled states, over all its element's atoms, and its marks are the means around their 10% and 90% points. Its count includes its share of the bonds, so a formally empty shell has one too.", "What a shell has below the lowest energy that is counted, as in the 2s bands of N, O and F, is left out, so its count can be short.", "Energies are from the valence-band top, and states are counted down to −12 eV. A shell may have gaps between its marks, so its centre is a mean and needn't be a level. Weight in a distant band can pull a mark far out, and the centre too.", "The U lowers the filled states of the shell that it acts on and raises the empty ones, so these figures depend on its size.", "The shares of the highest filled and the lowest empty state are means over any states that are degenerate with them. Those within 0.3 eV can differ, since a flatter band nearby can outweigh that state.", "The rest of the states lies in shells that aren't named, such as most elements' outer s, or in no orbital, as between the atoms. Most metals' empty p shells aren't projected on, so their neighbours' counts and shares take in part of that weight.", "The d shells of La and Sc are wide enough to take in part of the neighbours' states, so their weight in the filled states can be too high.", "The f shell of La is empty in the free atom, so its count is mixed in from other states, and its weight in the filled states depends much on the projection.", "The remaining notes are on the crystal's structure and ground state.", "In a compound of low-spin Fe, Co or Ni without moments, the gap in r²SCAN+U can be too wide as well as too narrow."], "structure": {"cell": {"a": 5.455, "c": 6.738}, "sites": [["La", "1a", 0, 0, 0], ["La", "2d", "1/3", "2/3", 0.313], ["Co", "2d", "1/3", "2/3", 0.8347], ["Sc", "1b", 0, 0, 0.5], ["O", "3e", 0.5, 0, 0], ["O", "6i", 0.1724, 0.8276, 0.6775]], "relaxed_in": "r²SCAN+U (U = 2.3 eV on Co)", "starting_structure": "a calculated one from the Alexandria database"}, "values": {"filled_shells": {"La 5d": {"electrons_per_atom": 1.1, "centre_eV": -2.83, "lower_mark_eV": -4.7, "upper_mark_eV": -0.6}, "La 4f": {"electrons_per_atom": 0.2, "centre_eV": -1.82, "lower_mark_eV": -4.2, "upper_mark_eV": -0.3}, "Co 3d": {"electrons_per_atom": 7.1, "centre_eV": -2.13, "lower_mark_eV": -4.4, "upper_mark_eV": -0.2}, "Sc 3d": {"electrons_per_atom": 1.3, "centre_eV": -3.25, "lower_mark_eV": -4.7, "upper_mark_eV": -1.3}, "O 2p": {"electrons_per_atom": 4.9, "centre_eV": -2.56, "lower_mark_eV": -4.6, "upper_mark_eV": -0.6}}, "shares_within_0.3_eV_of_the_valence_band_top_percent": {"Co 3d": 53, "O 2p": 40, "La 5d": 3, "La 4f": 1, "the rest": 2}, "shares_within_0.3_eV_of_the_conduction_band_bottom_percent": {"Co 3d": 72, "O 2p": 16, "Sc 3d": 4, "La 5d": 1, "La 4f": 1, "the rest": 6}, "shares_of_the_highest_filled_state_percent": {"Co 3d": 52, "O 2p": 43, "La 5d": 2, "La 4f": 1, "the rest": 2}, "shares_of_the_lowest_empty_state_percent": {"Co 3d": 74, "O 2p": 12, "Sc 3d": 7, "La 5d": 3, "the rest": 5}}, "ground_state": {"method": "r²SCAN+U", "program": "our DFT code", "energy_above_hull_meV_per_atom": 35, "magnetic_order": "none"}, "run_times": {"this_property": ["Our DFT code, r²SCAN+U single point with density of states (15 atoms, 144 k-points, 1,296-point k-mesh for the density of states): 16 s on 16 vCPUs (AMD EPYC)."]}}